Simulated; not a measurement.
{"formula": "Ca2TiRuO6", "space_group": "P2_1/c", "property": "plasma frequency and Fermi velocity", "method": {"name": "r²SCAN", "program": "The DFT code and BoltzTraP2 26.3.1", "known_error": "In our tests on 28 metals, its plasma frequencies missed the measured ones by 13% in the median and were mostly too high, most of all in the magnets Fe and FeSn, at 1.7 and 2.6 times the measured."}, "notes": ["BoltzTraP2 interpolated the bands from 683 irreducible k-points. The sums over the Fermi surface are at 300 K, without spin–orbit coupling. The plasma frequency is Drude's, unscreened. All electrons are taken to have one mean free path λ, which isn't calculated. Correlations that make electrons heavier are left out.", "These are the figures of the magnetic order that is given, and can change much with that order.", "The remaining notes are on the crystal's structure and ground state.", "Without a U, r²SCAN can turn an insulating oxide or halide with moments into a metal.", "r²SCAN can give a metal moments that are too large, or that the real one lacks, and can choose the wrong order."], "caution": "The crystal's structure or ground state is in some doubt; see the notes after the results.", "structure": {"cell": {"a": 5.37, "b": 5.474, "c": 9.335, "beta": 125}, "sites": [["Ca", "4e", 0.2607, 0.048, 0.7505], ["Ti", "2a", 0, 0, 0], ["Ru", "2d", 0.5, 0, 0.5], ["O", "4e", 0.1682, 0.0189, 0.2482], ["O", "4e", 0.2454, 0.7095, 0.0419], ["O", "4e", 0.3348, 0.206, 0.0416]], "relaxed_in": "r²SCAN", "starting_structure": "a calculated one from the Materials Project"}, "values": {"plasma_frequency_eV": 2.23, "rms_fermi_velocity_1e5_m_per_s": 2.85, "resistivity_times_mean_free_path_1e-16_ohm_m2": 29.8, "lowest_plasma_frequency_eV": 2.09, "highest_plasma_frequency_eV": 2.31, "resistivity_times_mean_free_path_along_best_axis_1e-16_ohm_m2": 27.4, "resistivity_times_mean_free_path_along_worst_axis_1e-16_ohm_m2": 32.8, "spin_polarisation_of_current_percent": -100}, "ground_state": {"method": "r²SCAN", "program": "dft", "energy_above_hull_meV_per_atom": 5, "magnetic_order": "ferromagnetic"}, "notes_on_the_results": {"notes": ["The plasma frequency is 2.31 eV along b, 2.27 at 17° from the normal to the ab plane and 2.09 at 17° from a, with a root mean square of 2.23.", "The resistivity times λ is 27.4 × 10⁻¹⁶ Ω m² along b, 29.7 at 13° from c and 32.8 at 13° from the normal to the bc plane, with a harmonic mean of 29.8.", "The mean plasma frequency is 0.00 eV for the majority spin and 2.23 eV for the minority spin, which add in squares. In these sums the two spins have 0.00 and 0.26 states per eV and atom. With one relaxation time, the current's spin polarisation is 100%, in favour of the minority spin.", "The remaining notes are on the crystal's structure and ground state.", "The gap depends on the magnetic order: on the k-points of the final runs in r²SCAN, an order with opposed spins at +18.8 meV per Ru has a gap of about 0.4 eV, where the given order has none.", "The ground state leaves out spin–orbit coupling, which is strong on Ru, and can change or remove the moments, and with them the order and any gap."]}, "run_times": {"this_property": ["r²SCAN single point with band energies, 6 runs (20 atoms, 392 k-points, spin-polarised): from 44 s (bands at 260 k-points) to 84 s (bands at 320 k-points) on 16 vCPUs (AMD EPYC), summing to 6.2 min.", "BoltzTraP2, band interpolation and Boltzmann transport, 3 runs (20 atoms, 6 bands): from 3 s (104 irreducible k-points) to 5 s (683 irreducible k-points) on 4 vCPUs (AMD EPYC), summing to 11 s.", "Together these used 1.7 vCPU-hours."]}}